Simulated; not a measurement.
{"formula": "La2(CN2)3", "space_group": "C2/m", "property": "quasiparticle band gap", "method": {"name": "G₀W₀ from r²SCAN with the DFT code's correction for the incomplete basis and the self-energy's off-diagonal terms, without phonons or spin–orbit coupling, but for the values that name the coupling", "program": "The DFT code, with the basis correction and the off-diagonal terms from", "known_error": "In our tests on 3 compounds of La or Th, G₀W₀ from r²SCAN with the basis correction and the off-diagonal terms missed 3 measured band gaps by 0.4 eV on average (by 7% in the median) and by 0.6 at worst, and was always too wide. Spin–orbit coupling was included in those tests."}, "notes": ["For the gap with spin–orbit coupling, each band edge is moved as the coupling moves it in r²SCAN.", "Excitons absorb light below this gap: by some tens of meV in a covalent semiconductor, by up to several tenths of an eV in an oxide, and by 1 to 4 eV where molecular ions or separate groups, such as NO₂⁻ or VO₄³⁻, hold them.", "Coordinates of k are in the reciprocal axes of the conventional cell."], "caution": "The crystal's structure or ground state is in some doubt; see the notes after the results.", "values": {"band_gap_eV": 4.44, "gap_type": "indirect, but nearly direct", "valence_top_at": "zone-boundary point k = (1, 0, 0)", "conduction_bottom_at": "near k = (0.92, 0.37, 0)", "least_direct_gap_eV": 4.48, "least_direct_gap_at": "near k = (0.92, 0.37, 0)", "numerical_error_eV": 0.27, "quasiparticle_weight_at_valence_top": 0.77, "quasiparticle_weight_at_conduction_bottom": 0.82, "gap_between_the_same_states_in_r²SCAN_eV": 3.06, "gap_between_the_same_states_with_bare_exchange_eV": 10.7, "band_gap_with_spin_orbit_eV": 4.44, "least_direct_gap_with_spin_orbit_eV": 4.48}, "structure": {"cell": {"a": 15.159, "b": 4.085, "c": 5.368, "beta": 96.68}, "sites": [["La", "4i", 0.1352, 0, 0.5746], ["C", "2a", 0, 0, 0], ["C", "4i", 0.328, 0, 0.9052], ["N", "4i", 0.0103, 0, 0.2297], ["N", "4i", 0.3114, 0, 0.6735], ["N", "4i", 0.3415, 0, 0.1324]], "relaxed_in": "r²SCAN", "starting_structure": "a calculated one, made by putting other elements into a structure from the Materials Project or the Crystallography Open Database and relaxing it with the learned potential PET-OMat"}, "ground_state": {"method": "r²SCAN", "program": "dft", "energy_above_hull_meV_per_atom": 0, "band_gap_eV": 3.05, "magnetic_order": "none"}, "notes_on_the_results": {"notes": ["Other k-points, in another valley or along a flat band, lie so near an edge in energy that whether the gap is direct is too close to tell. Taken at face value, the valence band is 0.02 eV lower at Γ than at the zone-boundary point k = (1, 0, 0), and the conduction band is 0.07 eV higher at the zone-boundary point k = (0.5, 0.5, 0) than at a point near k = (0.92, 0.37, 0).", "On 48 k-points, with the screening and the empty bands cut off at 100 eV, G₀W₀'s gap is an unconverged 4.24 eV between the two states that form the edges with the basis correction, but before the bands mix. Extrapolating the mesh, from 15 and 48 points, changes that by −0.01 eV. The DFT code's own correction for the incomplete basis, taken from two further runs on that finer mesh, one without it and one with it and with the program's own choice of bands and screening cutoff, changes it by +0.28 eV. The self-energy's off-diagonal terms, which let the bands mix, are from one more run on that mesh, with more bands, and change the gap by −0.08 eV. An edge lies between the mesh's points, where the correction is interpolated. The numerical error is about ±0.27 eV, mostly from the basis. The basis's share of that error isn't measured for this crystal, but is taken as 40% of the correction, and at least 0.25 eV. That of the mixing is taken as 1% of the gap.", "r²SCAN can mix the empty f levels of La with the d levels, which the off-diagonal terms can undo.", "The weights Z, the gaps between the same states and any remark on the bands' order are for the states before they mix.", "The compact f levels of La converge very slowly with the basis in GW, so where they form a band edge, the gap rests on the DFT code's correction for that basis, and may be off by a few tenths of an eV.", "Spin–orbit coupling changes r²SCAN's gap by under 0.02 eV.", "The quasiparticle equation is linearised, but for the off-diagonal terms' effect, which is the difference between its roots with and without them. The weights Z are from the runs without the basis correction.", "The DFT code gives the quasiparticle levels and their correction for the basis, and our own scripts extrapolate them in k-points and interpolate them onto a denser mesh of k-points.", "The remaining notes are on the crystal's structure and ground state.", "Learned potentials relaxed some other structures of this formula and put them higher, and DFT didn't calculate them, so one may still be lower."]}, "run_times": {"this_property": ["G₀W₀@r²SCAN quasiparticle energies with their ground state (11 atoms, 15 k-points, 407 bands, 100 eV screening cutoff): 12 s on 4 vCPUs (AMD EPYC).", "G₀W₀@r²SCAN quasiparticle energies with their ground state (11 atoms, 48 k-points, 407 bands, 100 eV screening cutoff): 23 s on 16 vCPUs (AMD EPYC).", "r²SCAN single point with band energies (11 atoms, 64 k-points, bands at 13 k-points): 7 s on 4 vCPUs (AMD EPYC).", "G₀W₀@r²SCAN quasiparticle energies without the basis correction, with their ground state (11 atoms, 48 k-points, 407 bands, 100 eV screening cutoff): 48 s on 4 vCPUs (Intel Xeon).", "G₀W₀@r²SCAN quasiparticle energies with the basis correction, with their ground state (11 atoms, 48 k-points, 280 bands, 100 eV screening cutoff): 2.7 min on 4 vCPUs (Intel Xeon).", "G₀W₀@r²SCAN quasiparticle energies with the basis correction and off-diagonal terms, with their ground state (11 atoms, 48 k-points, 353 bands, 100 eV screening cutoff): 4.7 min on 4 vCPUs (Intel Xeon).", "r²SCAN+SOC single point with band energies (11 atoms, 64 k-points, with a search for the band edges over many further k-points): 11 s on 16 vCPUs (AMD EPYC).", "Together these used 43 vCPU-minutes."]}}